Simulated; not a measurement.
{"formula": "CaTiVO5", "space_group": "C2/c", "property": "electronic permittivity and Born charges", "method": {"name": "HSE06 perturbation theory, with the ions held, on the structure from r²SCAN+U (U = 1.4 eV on Ti and 1 eV on V), in its magnetic order", "program": "dft", "known_error": "In our tests of HSE06 on 15 magnetic insulators, beside four in which it gave no value or didn't finish, the electronic permittivity was typically 6% from the measured one, and no crystal's mean error was much over 10%, except in two compounds of Eu, whose values were 20 and 51% too high."}, "notes": ["The indices and the reflectance, at normal incidence, hold well below the gap and above the vibrations, and the polarisability is by Clausius and Mossotti's relation. A single permittivity is a mean over directions, and the single index and the reflectance follow from the mean electronic permittivity. The principal indices are listed lowest first, and the birefringence is their spread.", "Tensors have x along a and y in the plane of a and b, and a Born tensor is that of the atom at its site's listed position, with a row for each direction of the field. An element's sites are numbered in the structure's order.", "The structure's stability wasn't tested in HSE06.", "The remaining notes are on the crystal's structure and ground state.", "r²SCAN+U can choose the wrong magnetic order, or give one to a crystal that really has none.", "A U can give moments to a compound with one d electron that really has none, as it does the metal SrVO₃, and VO₂, whose ions really pair."], "caution": "Some of these results are doubtful; see the notes after them.", "values": {"electronic_permittivity": 4.68, "refractive_index": 2.16, "principal_refractive_indices": [2.107, 2.17, 2.213], "birefringence": 0.106, "reflectance_below_the_gap": 0.135, "electronic_polarisability_Å3_per_formula_unit": 12.9, "electronic_permittivity_tensor": [[4.44, 0, -0.04], [0, 4.71, 0], [-0.04, 0, 4.89]], "born_charges_e": [{"site": "Ca", "mean": 2.52, "tensor": [[2.55, 0, 0.01], [0, 2.76, 0], [-0.05, 0, 2.25]]}, {"site": "Ti", "mean": 6.64, "tensor": [[6.16, 0.6, -1.29], [0.92, 5.82, -0.08], [0.28, 0.62, 7.95]]}, {"site": "V", "mean": 4.41, "tensor": [[4.29, 0, 0.94], [0, 4.87, 0], [-0.21, 0, 4.06]]}, {"site": "O1", "mean": -3.28, "tensor": [[-2.12, 0, 1.81], [0, -2.13, 0], [1.65, 0, -5.6]]}, {"site": "O2", "mean": -2.53, "tensor": [[-2.11, 0.79, 0.57], [0.5, -3.27, -1.19], [0.32, -1.14, -2.2]]}, {"site": "O3", "mean": -2.62, "tensor": [[-3.33, -1.23, -1.31], [-1.24, -2.39, -0.89], [-1.15, -0.81, -2.14]]}]}, "structure": {"cell": {"a": 6.591, "b": 9.026, "c": 7.164, "beta": 112.54}, "sites": [["Ca", "4e", 0, 0.3231, 0.25], ["Ti", "4a", 0, 0, 0], ["V", "4e", 0, 0.6766, 0.25], ["O", "4e", 0, 0.0673, 0.25], ["O", "8f", 0.0999, 0.2045, 0.6036], ["O", "8f", 0.1833, 0.449, 0.9229]], "relaxed_in": "r²SCAN+U (U = 1.4 eV on Ti and 1 eV on V)", "starting_structure": "a calculated one from the Alexandria database"}, "ground_state": {"method": "r²SCAN+U", "program": "dft", "energy_above_hull_meV_per_atom": 62, "magnetic_order": "ferromagnetic", "kind_of_order_is_decided_in_this_method": false}, "notes_on_the_results": {"notes": ["Where the gap without exact exchange is narrow or closed, as it is here, HSE06's electronic permittivity can be far off.", "The remaining notes are on the crystal's structure and ground state.", "The magnetic order is undecided, since the lowest states are too close to rank with confidence.", "The gap depends on the order: in r²SCAN+U and on the same k-points, another state, with opposed spins and no net moment, has a gap that is 0.40 eV wider."]}, "run_times": {"this_property": ["HSE06 single point (16 atoms, 45 k-points, spin-polarised): 3.0 min on 16 vCPUs (Intel Xeon).", "HSE06 DFPT permittivity and Born charges with their ground state (16 atoms, 45 k-points, further k-points of its own for the field's response, spin-polarised): 9.1 min on 32 vCPUs (Intel Xeon).", "Together these used 5.7 vCPU-hours."]}}